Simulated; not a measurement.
{"formula": "NiGaIO6", "space_group": "P-31c", "property": "electric field gradients and quadrupole couplings", "method": {"name": "r²SCAN", "program": "our DFT code", "known_error": "In our tests on 74 crystals, none a known magnet or with a U, 83 quadrupole couplings lay typically 10% from the measured ones, but small ones can be far off, and in four salts with nearly degenerate d orbitals Fe's Mössbauer splittings were mostly 1.6 to 3 times too large."}, "notes": ["The gradients are for atoms at rest. Vzz is the tensor's principal value of largest size. A coupling is the size of eQVzz/h, for the isotope's tabulated quadrupole moment Q (Stone, IAEA, INDC(NDS)-0833, 2021).", "Spin–orbit coupling is left out, which can move the gradients at and beside I. In our tests it moved some heavy elements' by next to nothing, and Bi's in Bi₂Se₃ by over half.", "The gradient at Ni is less sure than the known error says. In our repeats of gradients over 0.3 × 10²¹ V/m² that passed our other checks, our DFT code's and VASP's sizes differed by over a quarter at 17 of 48 sites of Ni and 12 of 44 of Ir, against 4% of all others.", "The gradients are those of the magnetic state, whose order, uneven filling of the orbitals or slight distortion can give a site a gradient or an asymmetry that the structure's symmetry forbids. Where it makes a site's atoms differ, the largest is given. An NQR line leaves out the hyperfine field of that order, which would split it.", "The remaining notes are on the crystal's structure and ground state.", "r²SCAN can choose the wrong magnetic order, or give one to a crystal that really has none."], "caution": "Some of these results are doubtful; see the notes after them.", "values": {"sites": {"Ni": {"Vzz_1e21_V_per_m2": -0.52, "asymmetry": 0.0, "isotope": "61Ni", "quadrupole_coupling_size_MHz": 2.04, "highest_NQR_line_MHz": 1.02}, "Ga": {"Vzz_1e21_V_per_m2": 2.79, "asymmetry": 0.0, "isotope": "69Ga", "quadrupole_coupling_size_MHz": 11.5, "highest_NQR_line_MHz": 5.76}, "I": {"Vzz_1e21_V_per_m2": 2.07, "asymmetry": 0.0, "Vzz_axis": "along c", "isotope": "127I", "quadrupole_coupling_size_MHz": 34.5, "highest_NQR_line_MHz": 10.3}, "O": {"Vzz_1e21_V_per_m2": 13.8, "asymmetry": 0.86, "isotope": "17O", "quadrupole_coupling_size_MHz": 8.53, "highest_NQR_line_MHz": 2.31}}}, "structure": {"cell": {"a": 5.005, "c": 8.828}, "sites": [["Ni", "2b", 0, 0, 0], ["Ga", "2c", "1/3", "2/3", 0.25], ["I", "2d", "2/3", "1/3", 0.25], ["O", "12i", 0.0128, 0.3588, 0.6319]], "relaxed_in": "r²SCAN", "starting_structure": "a calculated one from the Alexandria database"}, "ground_state": {"method": "r²SCAN", "program": "our DFT code", "energy_above_hull_meV_per_atom": 30, "magnetic_order": "antiferromagnetic"}, "notes_on_the_results": {"notes": ["By Löwdin's projections, I's p orbital along the axis of Vzz holds 0.83 electrons, and the two across it 0.82 each on average. These counts move charge from anions to cations, so they compare only between sites with like neighbours, and to about 0.03 electron. In our tests an imbalance of under 0.2 electron followed the gradient poorly.", "Where the asymmetry is near 1, Vzz's sign and axis say little.", "The remaining notes are on the crystal's structure and ground state.", "Without a U, the gap in r²SCAN of a compound with moments on an open d shell can be several times too narrow."]}, "run_times": {"this_property": ["Our DFT code, r²SCAN single point with electric field gradients (18 atoms, 320 k-points, spin-polarised): 49 s on 16 vCPUs (Intel Xeon).", "Our DFT code, r²SCAN single point (18 atoms, 320 k-points, spin-polarised): 46 s on 16 vCPUs (Intel Xeon).", "Together these used 25 vCPU-minutes."]}}